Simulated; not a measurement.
{"formula": "BiSnTaO6", "space_group": "P-31c", "property": "spin–orbit splittings at the band edges", "method": {"name": "r²SCAN with spin–orbit coupling", "program": "dft", "known_error": "In our tests on 11 semiconductors with no atom heavier than tellurium, r²SCAN's split-off energies were typically 5% under the measured ones (in Carrier and Wei, arXiv:cond-mat/0403409), while its gaps are usually too narrow, and its spin splittings have had only one test against measurement (Sakano et al., arXiv:1205.3005)."}, "notes": ["The bands, and so the gap, were made self-consistent with spin–orbit coupling, with no atom moved.", "The crystal has an inversion, which with time reversal keeps every level twofold, so no band's spins are split.", "The remaining notes are on the crystal's structure and ground state.", "With spin–orbit coupling a gap in r²SCAN is usually too narrow, so it needn't be nearer the real one than the gap without."], "structure": {"cell": {"a": 5.369, "c": 9.865}, "sites": [["Bi", "2b", 0, 0, 0], ["Sn", "2c", "1/3", "2/3", 0.25], ["Ta", "2d", "2/3", "1/3", 0.25], ["O", "12i", 0.0097, 0.3707, 0.6392]], "relaxed_in": "r²SCAN", "starting_structure": "a calculated one from the Alexandria database"}, "values": {"r²SCAN_gap_without_the_coupling_eV": 2.51, "r²SCAN_gap_with_the_coupling_eV": 2.32, "valence_top_at": "Γ", "conduction_bottom_at": "Γ", "valence_spin_splitting_meV": 0, "valence_spin_splitting_coefficient_α_eV_Å": 0, "conduction_spin_splitting_meV": 0, "conduction_spin_splitting_coefficient_α_eV_Å": 0}, "ground_state": {"method": "r²SCAN", "program": "dft", "energy_above_hull_meV_per_atom": 87, "magnetic_order": "none"}, "notes_on_the_results": {"notes": ["Without the coupling, neither edge is a threefold level that lies clear of the other bands, so no split-off energy is given.", "The remaining notes are on the crystal's structure and ground state.", "Without spin–orbit coupling, a wide gap in r²SCAN of an oxide of Bi is typically within about 10% of the measured edge of absorption."]}, "run_times": {"this_property": ["r²SCAN+SOC single point with band energies (18 atoms, 48 k-points, with a search for the band edges over many further k-points): 16 s on 16 vCPUs (AMD EPYC)."]}}